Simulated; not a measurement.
{"formula": "CuIn2PS2", "space_group": "I-4m2", "property": "Seebeck coefficient against doping and temperature", "of": {"carriers": "holes"}, "method": {"name": "Boltzmann equation at a constant relaxation time, on r²SCAN's bands with spin–orbit coupling", "program": "The DFT code and BoltzTraP2 26.3.1", "known_error": "In our tests on 18 doped crystals with gaps under 1 eV in r²SCAN, it missed 76 measured coefficients by 24 μV/K in the median, and nine in ten by under 100. Our checks add no k-points between the lines that a note describes, so a value can occasionally be off by several times what they show, above all where many bands cross near an edge, as in a supercell."}, "notes": ["The undoped values hang on the gap, and the coefficient above all on the assumption that electrons and holes have the same relaxation time. At 300 K they hold only for a perfect crystal, since a real one's defects can outnumber so few carriers.", "Each mass is that of one parabolic band with as many holes and the same conductivity or Seebeck coefficient. Those are of the holes alone, and count the undoped crystal's own among them.", "The values without an axis are for grains of all orientations side by side.", "While one sign of carrier conducts, the coefficient depends on how the relaxation time changes with energy, and not on its length. The second set of values has scattering in proportion to the density of states, which in doped crystals missed measurements by more, nearly always falling short, and sometimes had the wrong sign.", "Doping only moves the Fermi level in the static crystal's bands, which is crude at 10²¹ per cm³. Phonon drag and polarons are left out, and whether the crystal can be so doped or so heated isn't calculated.", "The remaining notes are on the crystal's structure and ground state.", "r²SCAN puts Cu's and Ag's filled d levels too high, so such a compound's gap is typically 0.6 to 1.1 eV too narrow, and can close."], "caution": "Some of these results are doubtful; see the notes after them.", "structure": {"cell": {"a": 4.039, "c": 16.707}, "sites": [["Cu", "2a", 0, 0, 0], ["In", "4e", 0, 0, 0.3409], ["P", "2c", 0, 0.5, 0.25], ["S", "4f", 0, 0.5, 0.5699]], "relaxed_in": "r²SCAN", "starting_structure": "a calculated one, made by putting other elements into a structure from the Materials Project or the Crystallography Open Database and relaxing it with the learned potential PET-OMat"}, "values": {"net_doping_per_cm3": [1e+18, 1e+19, 1e+20, 1e+21], "seebeck_coefficient_microvolt_per_K": {"300 K": [471, 350, 194, 75], "600 K": [-130, 205, 296, 137], "900 K": [-109, -55, 288, 180]}, "seebeck_coefficient_with_scattering_by_density_of_states_microvolt_per_K": {"300 K": [-328, null, null, 24], "600 K": [-157, -242, null, 57], "900 K": [-98, -123, -215, 13]}, "seebeck_coefficient_by_axis_microvolt_per_K": {"a": {"300 K": [495, 366, 200, 80], "600 K": [-111, 246, 306, 145], "900 K": [-94, -26, 310, 189]}, "c": {"300 K": [426, 317, 178, 60], "600 K": [-160, 115, 267, 107], "900 K": [-137, -111, 217, 144]}}, "conductivity_over_relaxation_time_1e18_per_ohm_m_s": {"300 K": [0.03, 0.27, 2.4, 20], "600 K": [0.44, 0.34, 2.1, 18], "900 K": [1.6, 1.3, 2.0, 16]}, "conductivity_over_relaxation_time_by_axis_1e18_per_ohm_m_s": {"a": {"300 K": [0.03, 0.27, 2.6, 23], "600 K": [0.42, 0.36, 2.3, 21], "900 K": [1.6, 1.3, 2.3, 19]}, "c": {"300 K": [0.031, 0.27, 2.1, 15], "600 K": [0.5, 0.32, 1.6, 12], "900 K": [1.8, 1.4, 1.5, 9.6]}}, "undoped_seebeck_coefficient_microvolt_per_K": {"300 K": -290, "600 K": -150, "900 K": -113}, "undoped_seebeck_coefficient_with_scattering_by_density_of_states_microvolt_per_K": {"300 K": -312, "600 K": -142, "900 K": -95}, "undoped_seebeck_coefficient_by_axis_microvolt_per_K": {"a": {"300 K": -281, "600 K": -138, "900 K": -99}, "c": {"300 K": null, "600 K": -170, "900 K": -138}}, "undoped_conductivity_over_relaxation_time_1e18_per_ohm_m_s": {"300 K": 0.026, "600 K": 0.51, "900 K": 1.7}, "undoped_conductivity_over_relaxation_time_by_axis_1e18_per_ohm_m_s": {"a": {"300 K": 0.024, "600 K": 0.48, "900 K": 1.6}, "c": {"300 K": null, "600 K": 0.59, "900 K": 1.8}}, "undoped_carriers_of_each_sign_per_cm3": {"300 K": 7.4e+16, "600 K": 2e+18, "900 K": 8.7e+18}, "fermi_level_below_the_valence_band_top_eV": {"300 K": [-0.09, -0.02, 0.05, 0.17], "600 K": [-0.21, -0.14, -0.01, 0.15], "900 K": [-0.29, -0.25, -0.1, 0.11]}, "conductivity_mass_in_electron_masses": {"300 K": [1.0, 1.0, 1.2, 1.4], "600 K": [1.3, 1.3, 1.3, 1.6], "900 K": [1.6, 1.6, 1.6, 1.8]}, "seebeck_mass_in_electron_masses": {"300 K": [1.5, 1.5, 2.0, 2.6], "600 K": [2.3, 2.3, 2.4, 2.7], "900 K": [2.5, 2.5, 2.6, 2.7]}, "highest_power_factor_over_relaxation_time_1e10_W_per_m_K2_s": {"300 K": 13, "600 K": 34, "900 K": 52}, "doping_at_that_power_factor_per_cm3": {"300 K": 5e+20, "600 K": 9e+20, "900 K": 1e+21}, "seebeck_coefficient_at_that_power_factor_microvolt_per_K": {"300 K": 110, "600 K": 144, "900 K": 180}, "gap_of_these_bands_eV": 0.2}, "ground_state": {"method": "r²SCAN", "program": "dft", "energy_above_hull_meV_per_atom": 16, "magnetic_order": "none"}, "notes_on_the_results": {"notes": ["The undoped crystal's own electrons and holes change the coefficient by 10 μV/K or more up to 10¹⁸ per cm³ at 300 K, up to 10¹⁹ at 600 K and up to 10²⁰ at 900 K, and the second set's often at heavier doping and lower temperature too. Those values, of which some even have their sign reversed, hang on the gap, and on giving electrons and holes the same relaxation time. r²SCAN usually makes a gap too narrow. HSE06 gives these bands a gap of 0.97 eV.", "The bands have a gap of 0.20 eV, against a gap of 0.22 eV without spin–orbit coupling.", "Within 0.3 eV of their top, the valence bands have maxima at Γ (one valley), at Γ (one valley, 0.07 eV lower) and at Γ (one valley, 0.10 eV lower).", "The sums count the calculated bands' states within 1.2 eV of the band edges, with BoltzTraP2's limit on the Fermi function's argument (fd._FD_XMAX) set to 60. For the second set, our script finds the mean squared velocity at each energy in bins of 0.005 meV, on up to eight randomly shifted k-meshes.", "BoltzTraP2 interpolated the bands from 433 k-points that symmetry leaves distinct, and misses further points near the edges by about 1 meV. The crystal's lattice planes lie up to 8.4 Å apart, so each k-point near a band edge was put on a line of 16 across the zone, at right angles to those planes. As a check, the sums were repeated with lines of half as many, and with a Fourier series that is smoother from one line to the next, and on a coarser mesh of the interpolated bands, each time with other random shifts. That changes the given tables of Seebeck coefficients and conductivities by 5% or less, with a coefficient's size taken as at least 86 μV/K and at most 500. Any that it changes by over 5%, or doesn't give, is null, as is an axis's coefficient wherever its conductivity is. So is any mass or power factor that rests on one, or itself changes by over 10%, or whose best doping isn't settled.", "The highest power factor is sought among the dopings of 10¹⁷ to 10²¹ per cm³ that give the coefficient the carriers' own sign, and leave the Fermi level within 0.5 eV of the gap. At 900 K it is still rising at one of those limits."]}, "run_times": {"this_property": ["r²SCAN+SOC single point with band energies, 3 runs (6 atoms, 147 k-points): from 12 s (bands at 32 k-points) to 16 s (bands at 48 k-points) on 16 vCPUs (AMD EPYC), summing to 42 s.", "r²SCAN+SOC single point with band energies, 3 runs (6 atoms, 147 k-points): from 23 s (bands at 12 k-points) to 2.3 min (bands at 153 k-points) on 4 vCPUs, summing to 4.1 min.", "BoltzTraP2, band interpolation and Boltzmann transport, 4 runs (6 atoms, 8 bands): from 19 s to 47 s (both of those: 433 irreducible k-points) on 4 vCPUs (AMD EPYC), summing to 2.1 min.", "BoltzTraP2, band interpolation and search for valleys (6 atoms, 8 bands, 134 irreducible k-points): 9 s on 4 vCPUs (AMD EPYC).", "Together these used 37 vCPU-minutes."]}}